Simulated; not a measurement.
{"formula": "ErAu", "space_group": "Pm-3m", "property": "surface energy and work function", "of": {"face": "(1 0 0)", "terminations": ["Er, with Au at 1.77 Å beneath it as cut", "Au, with Er at 1.77 Å beneath it as cut"]}, "method": {"name": "r²SCAN on a slab", "program": "our DFT code", "known_error": "In our r²SCAN tests, work functions were 0.2 eV too low on average and up to 0.7 (37 faces of 16 crystals), and five elements' mean surface energies within 21% of measurement; compounds' are untested."}, "notes": ["The surface stress is rough: in our test on one face of a metal, it went from 0.8 to 1.9 N/m with the mesh and the thickness.", "The cut breaks 32.0 Er–Au (3.06 Å), 8.0 Au–Au (3.54 Å) and 8.0 Er–Er (3.54 Å) bonds per nm², for the two new faces together.", "The slab's two sides differ, so its energy and stress are their means, and any pair of numbers is in the order of the terminations.", "The slab is bare and stoichiometric. A learned potential (PET-OMat) chose its cut and starting positions, from which r²SCAN relaxed it, with its middle held. A reconstruction may have been missed, and no other thickness was tried.", "The values leave out spin–orbit coupling.", "The remaining notes are on the crystal's structure and ground state.", "A real form can lie above another if it is made at high pressure or temperature. DFT can also misrank two forms, as r²SCAN puts rutile above anatase, and hcp Co above bcc.", "Er is calculated as trivalent, with its 4f electrons held in the core, so their moment and levels are left out. Its PAW file is pslibrary's, regenerated with an added f projector that was set by agreement with VASP.", "The ground state's values with spin–orbit coupling are our DFT code's without it, plus the changes that VASP finds in r²SCAN, since our DFT code can't add it with our PAW files that hold 4f electrons in the core."], "structure": {"cell": {"a": 3.537}, "sites": [["Er", "1a", 0, 0, 0], ["Au", "1b", 0.5, 0.5, 0.5]], "relaxed_in": "r²SCAN", "starting_structure": "a measured one from the Crystallography Open Database", "slab": {"atoms": 8, "thickness_A": 14.1, "surface_cell": {"a": 3.54, "b": 3.54, "gamma": 90.0}}}, "values": {"mean_surface_energy_J_per_m2": 1.47, "work_function_eV": [3.48, 4.43], "mean_tensile_surface_stress_averaged_over_directions_N_per_m": 0.5, "outer_atoms_move_out_from_slab_middle_A": [{"Er": -0.11}, {"Au": -0.17}]}, "ground_state": {"method": "r²SCAN", "program": "our DFT code", "energy_above_hull_meV_per_atom": 32, "magnetic_order_without_4f_moments": "none"}, "notes_on_the_results": {"notes": ["Another cut of this face gives 1.3 J/m².", "The remaining notes are on the crystal's structure and ground state.", "The crystal lies 32 meV per atom above another structure of this formula, one from the Materials Project in space group Cmcm."]}, "run_times": {"this_property": ["The learned potential PET-OMat, first guess at the structure, which DFT may not use (2 atoms): 8 s on 4 vCPUs (Intel Xeon).", "The learned potential PET-OMat, screening and relaxations of candidate slabs, 3 runs (at most 112 atoms): from 17 s (1 face) to 42 s (7 faces) on 16 vCPUs, summing to 79 s.", "Our DFT code, r²SCAN relaxation in a fixed cell, 4 runs (cell with vacuum): from 18 s (16 atoms, 64 k-points, 4 steps) to 65 s (32 atoms, 40 k-points, 6 steps) on 16 vCPUs (AMD EPYC), summing to 2.2 min.", "Our DFT code, r²SCAN relaxation in a fixed cell (8 atoms, 121 k-points, cell with vacuum, 4 steps): 27 s on 4 vCPUs (AMD EPYC).", "Our DFT code, r²SCAN single point, 3 runs (cell with vacuum): from 13 s (16 atoms, 121 k-points) to 51 s (32 atoms, 77 k-points) on 16 vCPUs (AMD EPYC), summing to 84 s.", "Our DFT code, r²SCAN single point, 7 runs: from 12 s (2 atoms, 4,864 k-points) to 58 s (4 atoms, 2,464 k-points) on 4 vCPUs (AMD EPYC), summing to 3.5 min.", "Together these used 95 vCPU-minutes.", "These runs were for 5 cuts of its faces together."]}}